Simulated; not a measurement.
{"property": "core-level binding energies and their shifts (XPS)", "surface": "Ru(0001), with a full layer of H in fcc hollows", "species": "HexSH (hexanethiol), adsorbed whole. No atom of it is within bonding distance of the surface, and it has no ordinary hydrogen bond.", "structure_from": "r²SCAN+rVV10 in our DFT code relaxed it, after a search with a learned potential. It's the lowest structure found in which the adsorbate stays whole, and its reactions, which may lead lower, weren't searched for. In that functional it lies at -0.80 eV from the clean slab and the free adsorbate.", "series": ["Core levels after adsorption of H2S and the thiols, RSH, on Ru(0001), with a full layer of H in fcc hollows, changing the group R", "Core levels after adsorption of HexSH on Ru(0001), changing how the surface is ended"], "slab": "The slab was cut from the bulk crystal, with 4 atomic layers. The lowest 2 are held at the bulk's places. Here its cell has 64 Ru, 30 H, 6 C and S in all, on 1.01 nm², which makes 0.99 of the added species per nm².", "definition": "A binding energy is the energy that takes one electron out of that atom's core shell, with the other electrons relaxed and the nuclei held, as in the main line of an X-ray photoelectron spectrum (XPS). It counts from the Fermi level. For a shift from a gas, the clean face's work function is added. A shift is this line less the other, so that a positive one is a higher binding energy. Its initial-state part is the change in the depth of the shell's Kohn–Sham level without a hole, and its final-state part is the rest, which is negative where the hole is better screened. Satellites, multiplets and vibrations are left out.", "method": "Plane-wave PAW DFT in VASP 6.6.1, in r²SCAN, RPBE and PBEsol, all on that one structure, with a cutoff of 450 eV, real-space projectors, Gaussian smearing of 0.15 eV, a shifted 3×3 mesh, and the Coulomb kernel cut off across the vacuum. The PAW files are Ru, H, C and S_GW. Each energy is the difference of two self-consistent total energies, with and without the hole (ΔSCF). The hole is spherical and has no spin, and the rest of the core is frozen. The runs have no spin. The electron goes to the Fermi level. Our own classical correction, for a charge and its mirror image with the calculated dipole, takes out the repulsion of the hole's periodic images. Charges are Bader's, from critic2, and count the hole's own. They're only a rough guide to a shift, since a hole makes its atom's basin swell, and the border between two atoms of one element moves easily. So a species' gain of Bader electrons overstates what the hole draws from the slab, most of all where its atom is bonded to the surface. A bond here is a distance within about 0.4 Å of the sum of two covalent radii.", "scale": "The calculation gives only differences, so each functional is made to match one measured line of each element, which no shift depends on: S 2p3/2 at 170.2 eV in H2S gas (as given by Jolly, 1980); C 1s at 290.84 eV in CH4 gas (as given by Wang and Chong, 2025); Ru 3d5/2 at 280 eV from the Fermi level in ruthenium (as given by the X-Ray Data Booklet).", "known_errors": "Our lab check was on faces of metals, clean and with atoms or small molecules. r²SCAN missed 19 measured shifts of the substrate's own top atoms by 0.07 eV on average, or 20% of their mean size (RPBE by 0.06 eV and PBEsol by 0.06 eV), and by 0.1 at most, and had the right sign in 15 of the 15 of 0.2 eV or more. It missed 34 binding energies by 0.20 eV on average, or 0.05% (RPBE by 0.26 eV and PBEsol by 0.27 eV), and by 0.7 at most. In a change of those from one species or surface to another it missed by 0.29 eV, or 23% of the changes' mean size. That met our own marks. It had no case like this one, with such a species on this sort of substrate, so these values' errors may be larger. On the molecules by which we chose the PAW files, r²SCAN's shifts differed on average from those of all-electron PySCF, whose whole core relaxes, by 0.29 eV for S (6%; 6 molecules; 0.05 eV in the final-state part alone), 0.05 eV for C (1%; 10 molecules; 0.03 eV in the final-state part alone) and 0.34 eV for Ru (5%; 3 molecules; 0.07 eV in the final-state part alone). In tests on Al, Cu or Ru, a line moved by 0.02 eV on average and 0.07 at most with the holes twice as far apart, at the same coverage (6 holes, in PBEsol); by 0.01 eV on average and 0.02 at most with a finer k-mesh (6 holes, in PBEsol); by 0.04 eV on average and 0.14 at most with a cutoff of 600 eV and exact projectors (6 holes, in r²SCAN). At the top of a tall species the holes' distance moved one by 0.11 eV. No thicker slab of a metal was tested. No shift of a surface species from a free molecule was checked against measurements, and such a one also has the error of the face's vacuum level. The lines are for this coverage, and include the field of the species in the other cells. In three PBEsol tests outside metals, a quarter of the coverage moved a line by 0.14 to 0.37 eV, or 14 to 27% of the species' change to the vacuum level. A line also depends on its structure: bonds 0.02 Å shorter moved one molecule's Hf 4f by 0.22 eV.", "substrate": {"about": "Its own lines are of a hole in a supercell of 96 atoms of the bulk crystal, at the slab's calculated lattice. The scales' crystals have lattices of their own, so even a pure metal's line can differ a little from the one that sets its scale.", "binding_energy_eV": {"Ru 3d5/2": {"r²SCAN": 279.99, "RPBE": 280.0, "PBEsol": 279.99}}, "clean_face's_work_function_eV": {"r²SCAN": 5.0, "RPBE": 4.84, "PBEsol": 5.03}, "work_function_with_the_species_in_r²SCAN_eV": 4.63}, "lines": [{"line": "S 2p3/2", "atom": "S1", "which_is": "S in HexSH (which has no bond to the surface), bonded to H and C", "atoms_like_it_with_itself": 1, "bond_lengths_ang": {"H": [1.35], "C": [1.82]}, "height_over_the_clean_face's_outermost_heavy_atom_ang": 3.7, "binding_energy_eV": {"r²SCAN": 162.87, "RPBE": 162.88, "PBEsol": 162.85}, "in_r²SCAN": {"bader_charge_without_and_with_the_hole_e": [0.03, -0.01], "species'_gain_of_bader_electrons_with_the_hole": 0.37, "correction_for_the_hole's_images_already_included_eV": -0.16}}, {"line": "C 1s", "atom": "C2", "which_is": "C in HexSH (which has no bond to the surface), bonded to 2 H, C and S", "atoms_like_it_with_itself": 1, "bond_lengths_ang": {"H": [1.09, 1.09], "C": [1.52], "S": [1.82]}, "height_over_the_clean_face's_outermost_heavy_atom_ang": 4.0, "binding_energy_eV": {"r²SCAN": 285.07, "RPBE": 285.09, "PBEsol": 285.06}, "in_r²SCAN": {"bader_charge_without_and_with_the_hole_e": [-0.05, -1.06], "species'_gain_of_bader_electrons_with_the_hole": 0.29, "correction_for_the_hole's_images_already_included_eV": -0.22}}, {"line": "C 1s", "atom": "C3", "which_is": "C in HexSH (which has no bond to the surface), bonded to 3 H and C", "atoms_like_it_with_itself": 1, "bond_lengths_ang": {"H": [1.09, 1.09, 1.09], "C": [1.52]}, "height_over_the_clean_face's_outermost_heavy_atom_ang": 4.0, "doubt": "With a hole in every cell the work function is under 2 eV, so the species probably draws too many electrons. In one such test, putting the holes twice as far apart cut those by 30%, and the line by 0.11 eV.", "binding_energy_eV": {"r²SCAN": 284.19, "RPBE": 284.26, "PBEsol": 284.17}, "in_r²SCAN": {"bader_charge_without_and_with_the_hole_e": [0.04, -1.09], "species'_gain_of_bader_electrons_with_the_hole": 0.18, "correction_for_the_hole's_images_already_included_eV": -0.28}}, {"line": "C 1s", "atom": "C4", "which_is": "C in HexSH (which has no bond to the surface), bonded to 2 H and 2 C", "atoms_like_it_with_itself": 4, "bond_lengths_ang": {"H": [1.1, 1.1], "C": [1.52, 1.52]}, "height_over_the_clean_face's_outermost_heavy_atom_ang": 4.1, "doubt": "With a hole in every cell the work function is under 2 eV, so the species probably draws too many electrons. In one such test, putting the holes twice as far apart cut those by 30%, and the line by 0.11 eV.", "binding_energy_eV": {"r²SCAN": 284.25, "RPBE": 284.31, "PBEsol": 284.26}, "in_r²SCAN": {"bader_charge_without_and_with_the_hole_e": [0.07, -1.05], "species'_gain_of_bader_electrons_with_the_hole": 0.18, "range_of_the_like_atoms'_initial-state_shifts_from_this_one_eV": [-0.03, 0.29], "correction_for_the_hole's_images_already_included_eV": -0.31}}], "structure": {"about": "In Å, with z along the outward normal. The atoms with lines are numbered, and the rest of the species and the slab's nearest atoms follow.", "cell_ang": [[10.788, 0.0, 0.0], [-5.394, 9.343, 0.0], [0.0, 0.0, 22.0]], "atoms": ["S1 0.00 0.00 0.00", "C2 -1.31 1.25 0.24", "C3 -1.88 7.61 0.24", "C4 -1.38 5.14 0.34", "C -2.46 6.21 0.27", "C -1.91 3.71 0.32", "C -0.79 2.68 0.25", "H -2.65 8.37 0.07", "H -1.15 7.71 -0.57", "H -1.36 7.85 1.17", "H -3.07 6.04 -0.62", "H -3.14 6.10 1.12", "H -0.69 5.27 -0.51", "H -0.77 5.29 1.24", "H -2.57 3.58 -0.54", "H -2.53 3.53 1.21", "H -0.12 2.81 1.11", "H -0.19 2.85 -0.64", "H -1.87 1.01 1.14", "H -1.98 1.09 -0.61", "H 0.74 0.36 1.07", "H -2.18 2.06 -2.73", "H 0.52 2.07 -2.73", "H -2.18 6.73 -2.74", "H -0.84 4.39 -2.73", "H -3.54 4.39 -2.73", "H -0.83 9.07 -2.73", "H -0.86 -0.29 -2.74", "H -4.88 6.73 -2.72", "H 0.51 6.73 -2.72", "H -3.53 -0.28 -2.72", "H -3.51 9.05 -2.72", "Ru -0.84 2.84 -3.76", "Ru -2.19 0.50 -3.76", "Ru -0.84 7.51 -3.76", "H 1.86 4.39 -2.72", "Ru -2.19 5.17 -3.77", "Ru -3.54 2.84 -3.76", "Ru 0.51 5.17 -3.76", "Ru -3.54 7.51 -3.76", "H -4.88 2.06 -2.72"]}, "run_times": ["the ground state of a slab in VASP, in PBEsol and then RPBE and then r²SCAN (101 atoms): 2,380 s on 16 vCPUs (AMD EPYC).", "a core hole of a slab in VASP, in PBEsol and then RPBE and then r²SCAN, 4 runs (101 atoms): 1,782 to 2,239 s each on 16 vCPUs (AMD EPYC)."]}